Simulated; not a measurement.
{"formula": "TiO(SO4)·H2O", "space_group": "P2_12_12_1", "property": "lattice thermal conductivity", "of": {"temperature_K": 600}, "method": {"name": "the phonons' Boltzmann equation with three-phonon, four-phonon and isotope scattering, and wave-like tunnelling between branches, on forces from r²SCAN", "program": "The DFT code, phono3py 4.13 and FourPhonon 1.3, with our own scripts for the force constants", "known_error": "In our tests near 300 K, some in PBEsol, crystals that were too anharmonic for this method or had imaginary modes came out at 0.3 to 4 times the measured value."}, "notes": ["The crystal is taken as perfectly ordered, and any mixing of its elements on one kind of site, as in a solid solution, would usually lower the conductivity, and greatly if their masses differ widely.", "An element's sites are numbered in the order in which the structure lists them.", "Wavevectors q are in the reciprocal axes of the conventional cell.", "The remaining notes are on the crystal's structure and ground state.", "In a wide-gap oxide of Ti, V, Nb, Ta, Mo or W, the gap in r²SCAN is typically 0 to 15% below the measured edge of absorption, by our tests."], "caution": "Some of these results are doubtful; see the notes after them.", "values": {"conductivity_W_per_m_K": null}, "structure": {"cell": {"a": 5.1, "b": 8.654, "c": 9.822}, "sites": [["Ti", "4a", 0.2437, 0.2114, 0.3794], ["H", "4a", 0.0727, 0.0752, 0.9502], ["H", "4a", 0.1143, 0.9274, 0.4689], ["S", "4a", 0.2334, 0.5847, 0.3241], ["O", "4a", 0.0342, 0.1374, 0.2108], ["O", "4a", 0.0399, 0.7321, 0.0212], ["O", "4a", 0.0728, 0.337, 0.738], ["O", "4a", 0.2193, 0.3876, 0.9685], ["O", "4a", 0.2348, 0.0226, 0.9256], ["O", "4a", 0.251, 0.5845, 0.7922]], "relaxed_in": "r²SCAN", "starting_structure": "a calculated one from the Materials Project"}, "ground_state": {"method": "r²SCAN", "program": "dft", "energy_above_hull_meV_per_atom": 0, "magnetic_order": "none"}, "notes_on_the_results": {"notes": ["The conductivity isn't settled, since at 600 K the calculated widths of its phonons are on average 58.3% of their frequencies, counting none as over 100%, and we trust this perturbation theory only up to 8%. Without four-phonon scattering, whose calculated rates are unsure once they are so high, the mean width would be 11.4%. The fitted force constants give no imaginary phonon.", "The solution itself came to 2.05 W/(m K), as a mean over directions. That and the figures below may be far off, and count as no values. In our tests, crystals that were too anharmonic mostly came out at 0.4 to 0.9 times their measured conductivities, but CuI at 4 times. The force constants were fitted to the forces in 70 randomly displaced supercells, with Born charges found by perturbation theory with r²SCAN.", "By direction, the solution came to 2.98 W/(m K) along a, 1.65 along b and 1.51 along c.", "The heat capacity is 3.03 MJ/(m³ K). In displacements as large as classical thermal motion's, the cubic forces are 22% of the harmonic ones. The strongest bonds set that figure, which says little of a loosely held atom. Over all the modes, most of which carry little heat, the phonons' widths are on average 58.3% of their frequencies, and would be 11.4% without four-phonon scattering. Four-phonon collisions make 64% of the scattering of those that carry the heat.", "Half of the heat is carried by phonons below 179 cm⁻¹, and nine tenths below 1034, in a spectrum that reaches 3595 and whose widest gap runs from 1598 to 3437. Half is carried by free paths of over 0.21 nm, in modes that hold 4.1% of the heat capacity. Half is carried by phonons that are faster than 2.3 km/s, and half by those that live longer than 0.10 ps. These medians follow whichever modes still carry the heat, so more scattering can raise them.", "By frequency, in steps of 200 cm⁻¹ from zero, the shares of the heat are 54, 18, 1, 3, 9 and 13%, with 1% above 1200. By branch, counted from the lowest at each wavevector, the first 6 carry 12, 13, 7, 4, 2 and 1%, and the other 114 together 61%.", "These are the 8 modes with the largest shares of the heat on this mesh of 105 wavevectors, each with its number of equivalent wavevectors, its frequency, speed and lifetime, and their joint share: branch 2 at q = (0, 1/5, 0), ×2, 28 cm⁻¹, 3.3 km/s, 1.6 ps, 4.4%; branch 2 at q = (1/7, 1/5, 0), ×4, 41 cm⁻¹, 3.0 km/s, 0.66 ps, 3.2%; branch 1 at q = (1/7, 0, 0), ×2, 31 cm⁻¹, 3.3 km/s, 0.62 ps, 2.2%; branch 3 at q = (1/7, 1/5, 0), ×4, 61 cm⁻¹, 4.0 km/s, 0.20 ps, 1.8%; branch 3 at q = (2/7, 1/5, 0), ×4, 72 cm⁻¹, 2.9 km/s, 0.39 ps, 1.5%; branch 2 at q = (0, 1/5, 1/3), ×4, 40 cm⁻¹, 2.8 km/s, 0.28 ps, 1.4%; branch 1 at q = (1/7, 0, 1/3), ×4, 39 cm⁻¹, 2.7 km/s, 0.28 ps, 1.3%; branch 2 at q = (0, 0, 1/3), ×2, 36 cm⁻¹, 3.0 km/s, 0.32 ps, 1.2%. The modes nearest Γ also stand for the longer waves that the mesh misses, so their shares, and those of the lowest frequencies, depend on the mesh. The four-phonon rates are sampled at random, so the lifetime and share of a mode that is scattered mostly that way can be far off.", "It would be 15% higher without four-phonon scattering, the same with one isotope of each element, and the same by relaxation times, which treat every collision as resisting the flow. Tunnelling between modes gives 95% of it, or 1.9 W/(m K), which is left out of the shares of the heat above. In grains of 100 nm, whose walls scatter every phonon, it is 2.04 W/(m K), or 100% as much. That includes 1.9 W/(m K) of tunnelling, which was calculated again with the walls' scattering added to the modes' widths. Of the heat in those grains, tunnelling aside, half is carried below 179 cm⁻¹ and nine tenths below 1035, and the lowest three branches carry 32%. With tunnelling, the conductivity within such a grain is 2.98 W/(m K) along a, 1.65 along b and 1.51 along c. Tunnelling isn't calculated again for the mean values without four-phonon scattering and with one isotope of each element, but is held at 1.9 W/(m K).", "By the fitted force constants, the lowest optical mode at Γ is 30 cm⁻¹, with 95% of its kinetic energy on O (32% on O6 and 18% on O2); and the lowest mode of the waves that double the cell, at q = (0, 0, 1/2), is 40 cm⁻¹, moving the atoms mostly along b, with 63% of its kinetic energy on O (15% on O6 and 12% on O1), 21% on Ti and 15% on S. Under 40 cm⁻¹ the fit can be off by tens of cm⁻¹, and can hide a weak instability. A mode can be low because its atoms are heavy, so these shares needn't show which atom is held most loosely.", "At 600 K its phonons are strongly damped. Heat then also shifts their frequencies, which is left out, and can change the value by a third or more. The widths and the four-phonon share may be too high, and the conductivity too low, since the crystal has stiff bonds, with phonons up to 3595 cm⁻¹, and where such bonds swing, as in a molecular ion, this method can overstate four-phonon scattering. Hydrogen's zero-point motion is large, and its effect on the force constants is left out. In our test, r²SCAN gave LiH 1.5 times its measured conductivity, and NaH 3 times a pressed pellet's.", "A separate calculation of its harmonic spectrum, by frozen waves, found no imaginary mode at its own wavevectors."]}, "run_times": {"this_property": ["Drawing of randomly displaced supercells: 5 s on 4 vCPUs (AMD EPYC).", "r²SCAN single point, 74 runs: from 11 s (120 atoms, 3 k-points) to 84 s (200 atoms, 2 k-points) on 16 vCPUs (Intel Xeon), summing to 37 min.", "r²SCAN DFPT permittivity and Born charges with their ground state (40 atoms, 24 k-points, further k-points of its own for the field's response): 38 s on 16 vCPUs (AMD EPYC).", "phono3py and FourPhonon, phonon Boltzmann transport with three-phonon scattering and randomly sampled four-phonon processes, after a fit of force constants to given forces (40 atoms, 105 three-phonon q-points): 14 min on 16 vCPUs (AMD EPYC).", "Together these used 14 vCPU-hours."]}}